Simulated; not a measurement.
{"formula": "Cr3C", "space_group": "Pnma", "property": "electric field gradients and quadrupole couplings", "method": {"name": "r²SCAN", "program": "dft", "known_error": "In our tests on 74 crystals, none a known magnet or with a U, 83 quadrupole couplings lay typically 10% from the measured ones, but small ones can be far off, and in four salts with nearly degenerate d orbitals Fe's Mössbauer splittings were mostly 1.6 to 3 times too large."}, "notes": ["The gradients are for atoms at rest. Vzz is the tensor's principal value of largest size. A coupling is the size of eQVzz/h, for the isotope's tabulated quadrupole moment Q (Stone, IAEA, INDC(NDS)-0833, 2021). A site's number counts its element's sites in the structure's order.", "The gradients are those of the magnetic state, whose order, uneven filling of the orbitals or slight distortion can give a site a gradient or an asymmetry that the structure's symmetry forbids. Where it makes a site's atoms differ, the largest is given. An NQR line leaves out the hyperfine field of that order, which would split it.", "The remaining notes are on the crystal's structure and ground state.", "r²SCAN puts the magnetic metals Cr, Fe and Co too low in energy beside many of their compounds, so one that has been made can seem unstable, most of all where that element is among its competing phases.", "r²SCAN can give a metal moments that are too large, or that the real one lacks, and can choose the wrong order."], "caution": "Some of these results are doubtful; see the notes after them.", "structure": {"cell": {"a": 5.195, "b": 6.581, "c": 4.559}, "sites": [["Cr", "4c", 0.0272, 0.25, 0.1538], ["Cr", "8d", 0.1764, 0.0571, 0.6594], ["C", "4c", 0.3744, 0.25, 0.9326]], "relaxed_in": "r²SCAN", "starting_structure": "a calculated one from the Materials Project"}, "values": {"sites": {"Cr1": {"Vzz_1e21_V_per_m2": 2.31, "asymmetry": 0.72, "Vzz_axis": "at 60° to its shortest bond (to C)", "isotope": "53Cr", "quadrupole_coupling_size_MHz": 8.39, "highest_NQR_line_MHz": 4.55}, "Cr2": {"Vzz_1e21_V_per_m2": 1.28, "asymmetry": 0.73, "Vzz_axis": "at 57° to its shortest bond (to C)", "isotope": "53Cr", "quadrupole_coupling_size_MHz": 4.66, "highest_NQR_line_MHz": 2.53}, "C": {"Vzz_1e21_V_per_m2": -0.82, "asymmetry": 0.02}}}, "ground_state": {"method": "r²SCAN", "program": "dft", "energy_above_hull_meV_per_atom": 113, "magnetic_order": "ferrimagnetic"}, "notes_on_the_results": {"notes": ["By Löwdin's projections, Cr1's d orbitals hold 5.10 electrons, and dxy + dx²−y² − (dxz + dyz)/2 − dz² is +0.01, with z along the axis of Vzz; Cr2's d orbitals hold 5.15 electrons, and dxy + dx²−y² − (dxz + dyz)/2 − dz² is −0.04, with z along the axis of Vzz. These counts move charge from anions to cations, so they compare only between sites with like neighbours, and to about 0.03 electron. A positive imbalance makes Vzz more positive, but uneven p orbitals, which aren't counted, often outweigh it.", "At C, a coarser mesh of k-points may change the gradient by up to a quarter, or by 0.04 × 10²¹ V/m² where it is small."]}, "run_times": {"this_property": ["r²SCAN single point with electric field gradients, 2 runs (16 atoms, spin-polarised): 32 s (560 k-points) and 67 s (1,232 k-points) on 16 vCPUs (AMD EPYC).", "r²SCAN single point (16 atoms, 560 k-points, spin-polarised): 44 s on 16 vCPUs (AMD EPYC).", "Together these used 38 vCPU-minutes."]}}